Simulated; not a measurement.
{"property": "migration barrier, by several methods", "host": "BN", "host_structure": "hexagonal", "defect": "interstitial K", "charge": 1, "unpaired_electrons": 0, "definition": "The highest point of the lowest path that was found on which the guest can travel without end in at least one direction, counted from the defect's lowest form (a form is a relaxed local minimum), at a fixed charge and spin. As for diffusion in equilibrium, the path needn't pass through that form, though a guest that starts there has to get out of it first. The guest may take a host atom's site while that atom stays beside it (within 3.3 Å for the lowest form, unless the path has a lower one, and about 4.7 Å on the way, or 0.3 Å more in the larger cell). It leaves out the energy to form the defect, and any trapping at others. That path is r²SCAN's, for travel within the (0 0 1) plane. Only this charge was tried. It needn't be the stable one at a given Fermi level.", "in_every_method": "The structures are r²SCAN's, in fixed supercells on the host's measured lattice (Wyckoff, Crystal Structures, volume 1, 1963), and the other methods' values are at those. A method shares the doubts of those that it builds on. There is no zero-point, thermal or spin–orbit term, and the two functionals have no added dispersion term. The values are for supercells with no spin polarisation, and a state with opposite moments on two parts of the defect can be lower. A charged cell has a uniform background, and no correction, which would nearly cancel in a barrier.", "check_against_measurements": "Only the two functionals were set against measurements of anything like this defect. The search can miss a lower form or path, which no later method would mend, and a measured barrier can include trapping or be along a harder direction.", "methods": [{"method": "r²SCAN", "program": "dft", "how": "Plane-wave PAW DFT, on the host's measured lattice (Wyckoff, Crystal Structures, volume 1, 1963), with the supercell fixed and all atoms free, but for one far atom in each layer, whose two coordinates along the layer were fixed to keep the layers in register. Forms were relaxed from many starts and joined by climbing-image elastic bands, in r²SCAN at 420 eV, in 128 sites with one mean-value k-point. The search then went on from its low forms and hops in 432 sites with the Γ point. In all it took 33 relaxations and 13 bands in r²SCAN. r²SCAN's barrier is from single points on the deciding structures, at 520 eV with one mean-value k-point. Those runs were made earlier, and aren't among the times below.", "known_error": "It missed 10 loosely measured barriers of interstitials, most in nitrides, by 0.43 eV on average (at worst 1.15 too low).", "barrier_eV": 0.16}, {"method": "HSE06", "program": "dft", "how": "r²SCAN's value, plus the change from r²SCAN to HSE06 in self-consistent single points, in 128 sites at 520 eV with one mean-value k-point.", "known_error": "With its own structures it did about as well as r²SCAN on those.", "barrier_eV": 0.19}, {"method": "RPA+ on r²SCAN's orbitals", "program": "dft", "how": "r²SCAN's value, plus the change from r²SCAN to exact exchange with random-phase correlation and a local short-range correction, evaluated once on r²SCAN's orbitals. That is for the whole cell of 128 sites at 500 eV, without the cores' correlation, at the one k-point (½, ½, 0).", "known_error": "It wasn't checked on this sort of defect, and was no nearer than r²SCAN to other guests' measured barriers. Another k-point moved its change by up to 0.24 eV in a test with a small gap, and by 0.03 or less in four others.", "barrier_eV": 0.14, "each_run_with_its_scf": ["15.3 minutes on 32 vCPUs, with 20 GiB", "16.4 minutes on 32 vCPUs, with 20 GiB"]}, {"method": "RPA+ on HSE06's orbitals", "program": "dft", "how": "HSE06's value, plus the change from HSE06 to exact exchange with random-phase correlation and a local short-range correction, evaluated once on HSE06's orbitals. That is for the whole cell of 128 sites at 500 eV, without the cores' correlation, at the one k-point (½, ½, 0).", "known_error": "It wasn't checked on this sort of defect, and was no nearer than r²SCAN to other guests' measured barriers. Other k-points moved its change by up to 0.05 eV in five hops in Si and Ge.", "barrier_eV": 0.14, "each_run_with_its_scf": ["21.9 minutes on 32 vCPUs, with 24 GiB", "18.7 minutes on 32 vCPUs, with 24 GiB"]}, {"method": "CCSD(T) embedded in RPA+", "program": "dft", "how": "The value in RPA+ on HSE06's orbitals, plus the change when coupled cluster with singles, doubles and perturbative triples replaces it for 56 electrons on and around 1 K, 6 B and 6 N, in the same cell and at the same k-point. It keeps about 8 to 11 virtual natural orbitals for each occupied one, with an MP2 correction for more. The rest of the crystal stays in RPA+.", "known_error": "It wasn't checked on this sort of defect, and was no nearer than r²SCAN to other guests' measured barriers. A larger region or more virtual orbitals moved it by up to 0.03 eV in five simple closed-shell hops.", "barrier_eV": 0.17, "each_run_with_its_scf_and_rpa": ["44.8 minutes on 32 vCPUs, with 34 GiB", "43.1 minutes on 32 vCPUs, with 34 GiB"]}], "warnings_in_those_runs": {"correlation_precision": "With these settings, the correlated method runs partly below double precision."}, "structures": {"about": "r²SCAN's places in the smaller cell, in Å, of the atoms near the change, at the minimum and then at the saddle, where like atoms are paired by nearness. The saddle needn't lie beside the minimum, so the arrows needn't show a single hop, and an atom's periodic image may be nearer to the guest than the place that is shown. A star marks CCSD(T)'s region.", "unit_cell_ang": [[2.504, 0.0, 0.0], [-1.252, 2.169, 0.0], [0.0, 0.0, 6.661]], "supercell_ang": [[10.016, 0.0, 0.0], [-5.008, 8.674, 0.0], [0.0, 0.0, 13.322]], "atoms": ["K* 0.00 0.00 0.00 → -0.65 -1.05 0.00", "B* -1.27 -0.72 -2.25 → -1.26 -0.70 -2.39", "N* -1.26 -0.71 2.22 → -1.27 -0.70 2.39", "B* 0.00 -1.45 2.25 → 0.01 -1.43 2.38", "N* 0.00 -1.44 -2.22 → 0.02 -1.44 -2.38", "N* 1.26 -0.71 2.22 → 1.25 -0.71 2.14", "N* -1.26 0.74 -2.22 → -1.25 0.73 -2.16", "N* 0.00 1.47 2.22 → -0.01 1.46 2.02", "N* 1.26 0.74 -2.22 → 1.25 0.73 -2.02", "B* 1.27 -0.72 -2.25 → 1.27 -0.71 -2.19", "B* -1.27 0.75 2.25 → -1.26 0.75 2.19", "B* 1.27 0.75 2.25 → 1.25 0.74 2.04", "B* 0.00 1.48 -2.24 → 0.01 1.46 -2.05", "N -2.50 -1.43 -2.02 → -2.49 -1.43 -2.16", "N 0.00 -2.87 2.02 → 0.00 -2.87 2.15", "B -2.51 -1.44 2.03 → -2.52 -1.43 2.19", "B 0.00 -2.88 -2.03 → 0.02 -2.89 -2.19", "N -2.50 -2.87 1.92 → -2.50 -2.87 2.02"]}, "run_times": ["r²SCAN single point, in the DFT code, 2 runs (129 atoms): 6 to 9 s each on 16 vCPUs (AMD EPYC).", "HSE06 single point, in the DFT code, 2 runs (129 atoms): 35 to 37 s each on 16 vCPUs (AMD EPYC).", "RPA+ single point on r²SCAN's orbitals, in the DFT code, 2 runs (129 atoms): 919 to 983 s each on 32 vCPUs (AMD EPYC).", "RPA+ single point on HSE06's orbitals, in the DFT code, 2 runs (129 atoms): 1,125 to 1,314 s each on 32 vCPUs (AMD EPYC).", "CCSD(T) within RPA+ single point on HSE06's orbitals, in the DFT code, 2 runs (129 atoms): 2,589 to 2,691 s each on 32 vCPUs (AMD EPYC)."]}